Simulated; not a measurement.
{"formula": "Ta2PdSe6", "space_group": "C2/m", "property": "plasma frequency and Fermi velocity", "method": {"name": "r²SCAN+rVV10", "program": "The DFT code and BoltzTraP2 26.3.1", "known_error": "In our tests on 28 metals, its plasma frequencies missed the measured ones by 13% in the median and were mostly too high, most of all in the magnets Fe and FeSn, at 1.7 and 2.6 times the measured."}, "notes": ["BoltzTraP2 interpolated the bands from 760 irreducible k-points. The sums over the Fermi surface are at 300 K, without spin–orbit coupling. The plasma frequency is Drude's, unscreened. All electrons are taken to have one mean free path λ, which isn't calculated. Correlations that make electrons heavier are left out."], "values": {"plasma_frequency_eV": 1.58, "rms_fermi_velocity_1e5_m_per_s": 3.63, "resistivity_times_mean_free_path_1e-16_ohm_m2": 81.8, "lowest_plasma_frequency_eV": 0.28, "highest_plasma_frequency_eV": 2.56, "resistivity_times_mean_free_path_along_best_axis_1e-16_ohm_m2": 32.9, "resistivity_times_mean_free_path_along_worst_axis_1e-16_ohm_m2": null}, "structure": {"cell": {"a": 12.609, "b": 3.386, "c": 10.505, "beta": 116.43}, "sites": [["Pd", "2a", 0, 0, 0], ["Ta", "4i", 0.3194, 0, 0.7091], ["Se", "4i", 0.0083, 0, 0.2387], ["Se", "4i", 0.217, 0, 0.1264], ["Se", "4i", 0.3401, 0, 0.4602]], "relaxed_in": "r²SCAN+rVV10", "starting_structure": "a calculated one from the Materials Project"}, "ground_state": {"method": "r²SCAN+rVV10", "program": "dft", "energy_above_hull_meV_per_atom": 0, "magnetic_order": "none"}, "notes_on_the_results": {"notes": ["The plasma frequency is 2.56 eV along b, 0.93 at 7° from the normal to the ab plane and 0.28 at 7° from a, with a root mean square of 1.58.", "The resistivity times λ is 32.9 × 10⁻¹⁶ Ω m² along b, 179 at 7° from the normal to the ab plane and 1600 at 7° from a, with a harmonic mean of 81.8. A product of over 999 isn't given as a value, since it is only rough, and the k-mesh's noise can make it far too low."]}, "run_times": {"this_property": ["r²SCAN+rVV10 single point with band energies, 5 runs (9 atoms, 225 k-points): from 14 s (bands at 320 k-points) to 32 s (bands at 760 k-points) on 16 vCPUs, summing to 1.7 min.", "BoltzTraP2, band interpolation and Boltzmann transport, 3 runs (9 atoms, 4 bands): from 3 s (111 irreducible k-points) to 4 s (760 irreducible k-points) on 4 vCPUs (AMD EPYC), summing to 10 s.", "Together these used 28 vCPU-minutes."]}}